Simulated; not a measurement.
{"formula": "Hf2Ti4C3S3", "space_group": "C2/c", "property": "relaxed structure and formation energy", "method": {"name": "r²SCAN", "program": "dft", "known_error": "On compounds other than oxides and halides in our tests, it missed measured formation enthalpies by 0.06 eV per atom and volumes by 1.6% on average. Its competing phases and elements may have used any of our builds. Put on one zero, their energies agreed within 0.13 meV per atom in nine of ten, but about one magnetic run in fifty ended in another state."}, "notes": ["A learned potential took the relaxation's first steps, and DFT finished it. No distortion of lower symmetry was looked for, except any that an order of spins or orbitals brings, so the crystal may be unstable against one.", "The values with spin–orbit coupling rest on a further run, with no atom moved. All the others leave it out.", "The hull is built from a list of measured and predicted phases of these elements, in the same method. Most of those were relaxed by a learned potential and then loosely by DFT, which in a few left the potential's cell as it was.", "In our tests the cohesive energies of 22 transition metals missed by 0.4 eV per atom on average, and a compound carries its elements' errors in proportion.", "The states at the Fermi level are averaged over about 0.1 eV.", "A label such as Ti1 counts that element's sites, in the structure's order.", "Our list of phases has no other structure of this formula, so none was compared."], "values": {"formation_energy_eV_per_atom": -1.431, "energy_above_hull_meV_per_atom": 17, "cohesive_energy_eV_per_atom": 6.69, "band_gap_eV": 0.0, "states_at_fermi_level_per_eV_per_atom": 0.23, "unenhanced_sommerfeld_coefficient_mJ_per_K2_per_mol_of_atoms": 0.53, "density_g_per_cm3": 7.06, "volume_Å3_per_atom": 13.33, "magnetic_order": "none", "formation_energy_with_spin_orbit_eV_per_atom": -1.43, "band_gap_with_spin_orbit_eV": 0.0, "states_at_fermi_level_with_spin_orbit_per_eV_per_atom": 0.22, "dimensions_of_bonding": 3, "is_polar": false, "nearest_neighbours_Å": {"Ti–C": 2.16, "Hf–C": 2.23, "Ti–S": 2.56}, "neighbours": {"Hf": "3 C (1 at 2.23 and 2 at 2.26 Å), 3 S at 2.59 Å, 8 Ti (2 at 2.98, 5 at 3.27 and 1 at 3.28 Å) and 2 Hf at 3.04 and 3.38 Å [HfC₃S₃ octahedron, angles 82 to 95°]", "Ti1 and Ti2": "3 C at 2.16 to 2.19 Å, 3 S at 2.56 to 2.57 Å, 5 Ti at 2.91 to 3.27 Å and 4 Hf at 2.98 to 3.28 Å [TiC₃S₃ octahedron, angles 77 to 97°]", "C1 and C2": "4 Ti at 2.16 to 2.19 Å and 2 Hf at 2.23 to 2.26 Å", "S1 and S2": "4 Ti at 2.56 to 2.57 Å and 2 Hf at 2.59 Å"}, "lowest_mixture_of_other_formulas": [{"formula": "Ti2CS", "space_group": "P6_3/mmc", "share_of_atoms": 0.667, "formation_energy_eV_per_atom": -1.427, "structure_is_from": "the Materials Project"}, {"formula": "Hf2CS", "space_group": "P6_3/mmc", "share_of_atoms": 0.333, "formation_energy_eV_per_atom": -1.489, "structure_is_from": "the Materials Project"}], "energy_above_that_mixture_meV_per_atom": 17}, "structure": {"cell": {"a": 9.808, "b": 5.661, "c": 11.981, "beta": 105.81}, "sites": [["Hf", "8f", 0.0491, 0.0832, 0.8967], ["Ti", "8f", 0.1157, 0.4176, 0.0965], ["Ti", "8f", 0.2175, 0.4164, 0.4034], ["C", "4c", 0.25, 0.25, 0], ["C", "8f", 0.0851, 0.2556, 0.5], ["S", "4e", 0, 0.5701, 0.25], ["S", "8f", 0.1734, 0.0901, 0.2503]], "relaxed_in": "r²SCAN", "before_relaxation": {"source": "a calculated one from the Open Quantum Materials Database", "space_group": "C2/c", "cell": {"a": 9.808, "b": 5.658, "c": 12.018, "beta": 105.76}, "sites": [["Hf", "8f", 0.0488, 0.0833, 0.8961], ["Ti", "8f", 0.1158, 0.4168, 0.0967], ["Ti", "8f", 0.2177, 0.4163, 0.4032], ["C", "4c", 0.25, 0.25, 0], ["C", "8f", 0.085, 0.2553, 0.5], ["S", "4e", 0, 0.5691, 0.25], ["S", "8f", 0.1738, 0.09, 0.2503]]}}, "notes_on_the_results": {"notes": ["Through its 3 C and 3 S, Hf shares a face with 1 Hf, edges with 1 Hf and 8 Ti, and corners with 1 Hf (Hf–C–Hf 180°) and 8 Ti. Through its 3 C and 3 S, each Ti shares a face with 1 Ti, edges with 4 Hf and 5 Ti, and corners with 4 Hf and 5 Ti (Ti–C/S–Ti 140 to 180°).", "The formation energy is relative to hcp Hf, ω-Ti (lower in r²SCAN than its usual form), graphite and orthorhombic S₈.", "No lower state came from starting with parallel spins."]}, "run_times": {"relaxation_and_ground_state": ["The learned potential PET-MAD, first guess at the structure, which DFT may not use (24 atoms): 16 s on 4 vCPUs (AMD EPYC).", "r²SCAN single point (24 atoms, 32 k-points, spin-polarised): 40 s on 4 vCPUs (Intel Xeon).", "r²SCAN single point, 4 runs (24 atoms): from 12 s to 40 s (both of those: 120 k-points, spin-polarised, light settings) on 16 vCPUs, summing to 88 s.", "r²SCAN relaxation (24 atoms, 120 k-points, 5 steps): 25 s on 16 vCPUs (Intel Xeon).", "r²SCAN single point with band energies (24 atoms, 144 k-points, bands at 219 k-points): 25 s on 16 vCPUs (AMD EPYC).", "r²SCAN single point with density of states (24 atoms, 64 k-points, 512-point k-mesh for the density of states): 33 s on 16 vCPUs (Intel Xeon).", "r²SCAN+SOC single point with density of states (24 atoms, 64 k-points, 512-point k-mesh for the density of states): 3.0 min on 16 vCPUs (Intel Xeon).", "Together these used 97 vCPU-minutes."]}}